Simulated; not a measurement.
{"material": "amorphous SiO₂/largely crystalline HfO₂ with an oxide layer of 75% W and 25% Y", "family": "dipole layers between amorphous silica and largely crystalline hafnia", "design": {"dopant": "Y", "codopant": "W", "share": 75}, "added_cations_1e14_per_cm2": {"W": 5.44, "Y": 1.81}, "method": "Learned potentials made this structure. NEP89 quenched the two films, and PET-MAD relaxed them, and then, with every mass set to 25 u, melted the middle of the stack at 5000 K, held it at 3200 K for 4.5 ps, cooled it to 1400 K in 9 ps and then to 100 K, and relaxed it. r²SCAN at 500 eV (PAW, Γ point, dipole correction) then relaxed it for up to 12 steps, towards 0.12 eV/Å. Atoms tagged 0 stayed where the potentials put them, and those tagged 2 moved as one body. The undoped stacks' and crystalline oxides' values were calculated beforehand in the DFT code, with the same PAW files. A threshold shift is the vacuum step of a blank, which is the same stack with a layer of HfO₂, less this stack's.", "check_against_measurements": "This method missed its check: for six elements, differences between mean shifts were 0.32 V off, where 0.25 was allowed and predicting no change gives 0.44. That supports a large change's direction, and not its size. The other quantities are unchecked. No measured shift was compared for W. Measured with Y alone, in other stacks: −0.14 V for 0.1 nm of its oxide, and −0.22 V for 0.7 nm (Zheng et al., IEEE Transactions on Electron Devices, 2022).", "limits": "There is no silicon channel, gate metal or fixed charge, and the layer was put at the interface by hand. The potentials have no explicit long-range electrostatics. PET-MAD's energies favour large dipoles more than r²SCAN's do, so it probably exaggerates differences between layers. The slab's free faces can set its gap. The melt's height is fixed by an assumed volume for each oxide, which the added thickness mostly repeats.", "note": "This is one small glass. Its step scatters from glass to glass by 0.6 to 1.2 V, depending on the layer, so only the mean of many is a prediction. A state's shares are as the DFT code divides it among the atoms, and another division would give other shares.", "zero_of_the_shifts": "The blank only adds HfO₂ to HfO₂, which should shift nothing, yet its vacuum step lies 0.26 ± 0.05 V from that of the stack with no layer, for an unknown cause. So the zero of these shifts is unsure by about that much, and those from the blank were mostly more negative than the measured ones. This layer's mean shift is negative from the blank and positive from the stack with no layer, so the calculation doesn't show which way it moves a threshold.", "threshold_shift_of_all_cells_V": {"mean": -0.235, "standard_error": 0.076, "cells": 127, "mean_from_the_stack_with_no_layer": 0.027}, "r2SCAN": {"vacuum_step_hafnia_less_silica_eV": -0.577, "slab_gap_eV": 2.708, "highest_filled_state_shares": {"Si": 0.0, "O": 0.94, "Hf": 0.04, "W": 0.01, "Y": 0.01}, "lowest_empty_state_shares": {"Si": 0.02, "O": 0.36, "Hf": 0.0, "W": 0.61, "Y": 0.0}, "threshold_shift_V": -0.932, "largest_force_left_eV_per_angstrom": 0.252, "dopants": {"W": {"effective_coordination_number": 4.33, "oxygen_bond_angstrom": 1.831, "share_of_its_oxygens_on_Si": 0.12, "share_of_its_oxygens_on_Hf": 0.38}, "Y": {"effective_coordination_number": 6.34, "oxygen_bond_angstrom": 2.324, "share_of_its_oxygens_on_Si": 0.14, "share_of_its_oxygens_on_Hf": 0.43}}, "Si_O_Si_bridges": 46, "oxygens_on_one_Si": 4, "O_O_bonds": 0}, "structure_from_the_learned_potentials": {"cell_angstrom": [10.5, 10.5, 31.0], "elements": "Si O O O O O O Si O Si O O Si O Si Si O O O O O O O Si O Si Si Si O Si O O Si O Si O O O Si Si O O O O O O Si Si O O O O O O Si Si O O O O O Si Si O O O O Si O Si O Si O Hf Hf O Hf Hf Hf O O Hf Hf O O Hf Hf O Hf O O O O O O O Hf O Hf Hf O O O Hf O O O O O O Hf O O Hf O O O Hf O O O Hf O O O Hf O Hf O O O O O O O Hf Hf O Hf Hf O O O O O O W Y O Y O O O O O O W O O W O O W O W O W O O O O O O", "tags": "00010101010100010110011010101001110000010110100111100011001011001011111012222121222122121121212221111221221122111111122222211221112121211221211111111111111111111111111111111", "positions_angstrom": [[4.192, 7.309, 6.573], [10.113, 2.678, 7.249], [5.676, 0.878, 5.451], [3.87, 5.011, 12.721], [7.445, 2.252, 6.957], [4.18, 7.624, 12.405], [2.158, 2.069, 6.728], [3.981, 8.891, 11.38], [2.629, 6.923, 6.346], [1.421, 0.815, 12.782], [1.363, 6.406, 8.674], [8.933, 5.083, 12.665], [7.486, 5.762, 8.908], [6.693, 7.176, 8.794], [5.198, 10.013, 6.27], [8.9, 0.225, 10.012], [8.448, 8.192, 6.707], [7.6, 5.177, 10.389], [0.348, 7.673, 10.809], [10.499, 6.681, 6.306], [5.989, 3.708, 5.583], [3.164, 3.29, 10.943], [2.558, 8.994, 10.576], [3.377, 1.341, 7.523], [9.652, 2.794, 11.766], [1.363, 6.176, 7.046], [9.456, 0.767, 14.66], [5.959, 2.256, 6.334], [4.61, 4.031, 18.06], [1.162, 3.162, 7.409], [6.44, 9.789, 7.292], [7.125, 3.238, 12.126], [0.931, 6.28, 10.199], [10.436, 10.179, 10.233], [8.837, 1.728, 7.554], [5.156, 6.067, 6.214], [8.263, 9.516, 9.11], [6.666, 4.734, 7.954], [5.213, 7.354, 9.411], [10.191, 4.313, 11.946], [4.788, 8.552, 5.667], [2.733, 1.237, 13.66], [4.899, 6.115, 10.416], [4.737, 2.256, 7.434], [8.217, 0.666, 11.452], [1.644, 3.34, 8.965], [6.424, 5.077, 6.36], [8.273, 2.084, 12.272], [0.493, 8.415, 18.021], [2.282, 5.868, 10.973], [5.488, 6.485, 17.239], [8.926, 6.031, 8.224], [8.643, 1.626, 9.162], [3.774, 10.405, 6.94], [2.605, 4.537, 11.836], [7.461, 4.848, 11.969], [4.245, 7.67, 8.171], [7.83, 5.786, 5.859], [5.153, 8.72, 10.286], [1.404, 4.589, 6.723], [4.276, 9.26, 18.014], [0.976, 9.156, 10.989], [8.938, 6.659, 6.714], [8.978, 0.225, 6.942], [0.259, 1.172, 13.832], [2.813, 1.052, 9.021], [10.392, 5.08, 10.526], [2.279, 2.246, 10.053], [1.51, 1.489, 11.291], [4.816, 6.167, 12.069], [6.319, 5.808, 12.592], [8.029, 9.513, 7.499], [2.502, 9.574, 19.982], [9.539, 1.524, 25.122], [4.291, 9.357, 24.021], [0.792, 7.918, 25.546], [6.04, 1.522, 25.122], [0.7, 3.086, 20.265], [9.539, 6.773, 25.121], [4.069, 1.671, 21.348], [2.541, 8.241, 23.728], [7.789, 9.36, 24.024], [2.541, 6.77, 25.118], [4.438, 4.393, 21.718], [0.787, 5.478, 25.488], [0.79, 4.107, 24.019], [9.523, 5.76, 21.425], [7.785, 5.48, 25.494], [2.379, 0.542, 21.382], [0.743, 9.602, 21.871], [7.791, 2.672, 25.548], [9.641, 9.742, 19.829], [6.04, 2.993, 23.733], [5.952, 1.073, 13.964], [7.791, 7.921, 25.549], [4.29, 7.918, 25.547], [7.789, 4.11, 24.022], [1.588, 1.392, 19.628], [7.705, 8.463, 20.127], [5.932, 0.602, 21.418], [7.859, 9.594, 21.848], [2.54, 2.99, 23.727], [4.288, 2.669, 25.547], [4.286, 8.42, 20.142], [7.785, 0.231, 25.497], [9.528, 0.271, 23.537], [1.962, 0.223, 17.012], [6.672, 7.979, 15.174], [0.793, 2.669, 25.546], [2.536, 0.266, 23.536], [2.568, 5.713, 21.356], [4.298, 9.636, 21.843], [4.284, 6.912, 21.631], [4.423, 3.229, 19.945], [2.564, 7.097, 19.833], [0.237, 3.012, 18.007], [9.373, 7.631, 15.958], [0.791, 9.357, 24.02], [9.539, 8.245, 23.733], [6.035, 0.27, 23.537], [0.787, 0.228, 25.49], [4.29, 4.108, 24.02], [2.537, 5.516, 23.535], [9.52, 4.397, 19.893], [9.504, 7.147, 19.669], [6.04, 6.77, 25.122], [6.034, 5.519, 23.535], [6.056, 5.87, 21.4], [0.7, 1.732, 21.869], [0.757, 6.874, 21.587], [4.291, 0.227, 25.492], [9.444, 1.831, 19.89], [6.041, 8.243, 23.733], [6.112, 2.061, 19.952], [9.528, 5.52, 23.536], [7.818, 3.064, 20.287], [9.506, 0.5, 21.48], [9.54, 2.994, 23.733], [2.54, 1.521, 25.12], [0.888, 8.338, 20.2], [4.29, 5.476, 25.491], [7.79, 4.394, 21.881], [7.765, 1.632, 21.762], [0.734, 4.412, 21.892], [2.492, 4.111, 20.026], [8.129, 5.624, 17.743], [6.118, 4.962, 17.616], [6.93, 2.031, 15.797], [8.824, 9.755, 14.536], [0.085, 0.677, 18.151], [7.874, 3.068, 18.035], [6.091, 9.761, 19.961], [4.179, 9.342, 14.851], [9.161, 3.778, 15.763], [3.936, 1.519, 18.611], [8.07, 8.387, 17.866], [9.35, 4.061, 17.441], [7.845, 6.949, 21.571], [9.417, 1.064, 16.235], [3.693, 0.315, 17.38], [6.301, 4.619, 19.737], [0.092, 5.629, 17.504], [7.814, 8.945, 15.948], [6.036, 7.282, 19.868], [4.341, 0.326, 14.014], [6.924, 10.399, 16.495], [9.704, 7.204, 17.686], [6.346, 4.115, 16.041], [4.274, 10.232, 12.231], [1.189, 4.205, 12.618], [1.144, 9.73, 12.51], [8.353, 1.769, 13.904], [4.498, 1.186, 15.952]]}, "structure_after_r2SCAN": {"cell_angstrom": [10.5, 10.5, 31.0], "elements": "Si O O O O O O Si O Si O O Si O Si Si O O O O O O O Si O Si Si Si O Si O O Si O Si O O O Si Si O O O O O O Si Si O O O O O O Si Si O O O O O Si Si O O O O Si O Si O Si O Hf Hf O Hf Hf Hf O O Hf Hf O O Hf Hf O Hf O O O O O O O Hf O Hf Hf O O O Hf O O O O O O Hf O O Hf O O O Hf O O O Hf O O O Hf O Hf O O O O O O O Hf Hf O Hf Hf O O O O O O W Y O Y O O O O O O W O O W O O W O W O W O O O O O O", "tags": "00010101010100010110011010101001110000010110100111100011001011001011111012222121222122121121212221111221221122111111122222211221112121211221211111111111111111111111111111111", "positions_angstrom": [[4.192, 7.309, 6.573], [10.113, 2.678, 7.249], [5.676, 0.878, 5.451], [3.877, 4.965, 12.704], [7.445, 2.252, 6.957], [4.154, 7.577, 12.416], [2.158, 2.069, 6.728], [3.977, 8.862, 11.419], [2.629, 6.923, 6.346], [1.309, 0.886, 12.689], [1.363, 6.406, 8.674], [8.931, 5.065, 12.658], [7.486, 5.762, 8.908], [6.693, 7.176, 8.794], [5.198, 10.013, 6.27], [8.908, 0.219, 9.998], [8.448, 8.192, 6.707], [7.632, 5.222, 10.386], [0.376, 7.658, 10.83], [10.499, 6.681, 6.306], [5.989, 3.708, 5.583], [3.166, 3.238, 10.948], [2.569, 8.986, 10.582], [3.377, 1.341, 7.523], [9.608, 2.801, 11.69], [1.363, 6.176, 7.046], [9.303, 0.774, 14.519], [5.959, 2.256, 6.334], [4.272, 4.165, 17.717], [1.162, 3.162, 7.409], [6.44, 9.789, 7.292], [7.084, 3.27, 11.998], [0.943, 6.267, 10.205], [10.434, 10.143, 10.201], [8.837, 1.728, 7.554], [5.156, 6.067, 6.214], [8.263, 9.516, 9.11], [6.666, 4.734, 7.954], [5.213, 7.354, 9.411], [10.178, 4.3, 11.918], [4.788, 8.552, 5.667], [2.639, 1.477, 13.442], [4.899, 6.106, 10.406], [4.737, 2.256, 7.434], [8.192, 0.657, 11.41], [1.644, 3.34, 8.965], [6.424, 5.077, 6.36], [8.211, 2.109, 12.165], [0.135, 8.492, 17.648], [2.292, 5.821, 10.96], [5.121, 6.645, 16.928], [8.926, 6.031, 8.224], [8.643, 1.626, 9.162], [3.774, 10.405, 6.94], [2.604, 4.494, 11.834], [7.464, 4.87, 11.949], [4.245, 7.67, 8.171], [7.83, 5.786, 5.859], [5.147, 8.707, 10.314], [1.404, 4.589, 6.723], [3.998, 9.286, 17.741], [0.987, 9.149, 10.979], [8.938, 6.659, 6.714], [8.978, 0.225, 6.942], [0.157, 1.178, 13.76], [2.813, 1.052, 9.021], [10.39, 5.08, 10.511], [2.259, 2.244, 10.031], [1.373, 1.521, 11.188], [4.812, 6.137, 12.066], [6.322, 5.816, 12.584], [8.029, 9.513, 7.499], [2.102, 9.689, 19.599], [9.194, 1.622, 24.767], [3.946, 9.455, 23.666], [0.447, 8.016, 25.191], [5.695, 1.62, 24.768], [0.382, 3.2, 19.942], [9.194, 6.871, 24.766], [3.729, 1.769, 20.994], [2.196, 8.338, 23.374], [7.444, 9.458, 23.669], [2.195, 6.868, 24.763], [4.107, 4.482, 21.336], [0.442, 5.575, 25.133], [0.445, 4.204, 23.665], [9.168, 5.863, 21.074], [7.44, 5.578, 25.14], [2.058, 0.627, 21.035], [0.404, 9.688, 21.527], [7.446, 2.77, 25.193], [9.347, 9.842, 19.485], [5.695, 3.09, 23.378], [5.792, 1.388, 13.654], [7.446, 8.019, 25.194], [3.944, 8.016, 25.192], [7.444, 4.208, 23.668], [1.423, 1.605, 19.292], [7.35, 8.569, 19.793], [5.595, 0.716, 21.066], [7.529, 9.692, 21.496], [2.195, 3.088, 23.372], [3.943, 2.767, 25.192], [3.918, 8.518, 19.782], [7.44, 0.328, 25.142], [9.183, 0.368, 23.182], [1.794, 0.33, 16.677], [6.309, 8.197, 14.798], [0.447, 2.766, 25.191], [2.19, 0.364, 23.181], [2.231, 5.823, 21.011], [3.936, 9.746, 21.469], [3.936, 7.008, 21.287], [4.036, 3.292, 19.56], [2.222, 7.209, 19.493], [-0.051, 3.107, 17.69], [8.963, 7.646, 15.612], [0.446, 9.454, 23.665], [9.194, 8.342, 23.378], [5.69, 0.367, 23.182], [0.442, 0.325, 25.135], [3.945, 4.205, 23.665], [2.192, 5.614, 23.18], [9.188, 4.509, 19.513], [9.148, 7.245, 19.322], [5.695, 6.868, 24.767], [5.689, 5.617, 23.18], [5.706, 5.964, 21.049], [0.378, 1.812, 21.509], [0.404, 6.964, 21.24], [3.945, 0.325, 25.137], [9.163, 1.933, 19.559], [5.696, 8.341, 23.378], [5.77, 2.207, 19.643], [9.183, 5.618, 23.181], [7.495, 3.156, 19.941], [9.174, 0.593, 21.136], [9.195, 3.092, 23.378], [2.195, 1.618, 24.765], [0.526, 8.424, 19.862], [3.945, 5.574, 25.136], [7.459, 4.488, 21.521], [7.439, 1.728, 21.402], [0.377, 4.51, 21.544], [2.148, 4.262, 19.672], [7.8, 5.726, 17.418], [5.773, 5.133, 17.31], [6.757, 2.275, 15.58], [8.621, 9.806, 14.285], [-0.05, 0.715, 17.902], [7.573, 3.148, 17.717], [5.783, 9.898, 19.611], [3.915, 9.796, 15.075], [8.84, 3.795, 15.498], [3.747, 1.501, 18.213], [7.708, 8.495, 17.526], [9.065, 4.157, 17.17], [7.495, 7.048, 21.227], [9.245, 1.029, 16.085], [3.538, 0.312, 16.945], [6.011, 4.756, 19.365], [-0.232, 5.724, 17.16], [7.482, 9.068, 15.639], [5.68, 7.404, 19.54], [4.222, 0.646, 13.958], [6.652, 10.571, 16.137], [9.337, 7.283, 17.338], [6.055, 4.319, 15.729], [4.214, 10.16, 12.338], [1.172, 4.168, 12.59], [1.141, 9.779, 12.478], [8.252, 1.816, 13.78], [4.376, 1.598, 15.687]]}, "run_times": ["melt and quench of 2 cells with the learned potential PET-MAD, 64 runs (173 atoms): 2,105 to 6,368 s each on 4 vCPUs (AMD EPYC, Intel Xeon).", "r²SCAN relaxation, 128 runs (173 atoms): 142 to 796 s each on 16 vCPUs (AMD EPYC, Intel Xeon).", "HSE06 single point, 4 runs (173 atoms): 520 to 941 s each on 16 vCPUs (AMD EPYC, Intel Xeon)."]}